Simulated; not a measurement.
{"material": "amorphous Ga₀.₇Si₀.₃O₁.₆₅ on InGaAs₂", "family": "amorphous insulators on silicon, germanium and other cubic channels", "design": {"channel": "InGaAs2", "host": "Ga", "guest": "Si", "share": 0.3, "nitrogen": 0}, "what": "band alignment of amorphous Ga₀.₇Si₀.₃O₁.₆₅ and InGaAs₂(001), as the mean of 10 stacks", "method": "A stack is periodic, with two abrupt interfaces on InGaAs₂(001), and has no native oxide, interlayer, hydrogen or fixed charge. Both of the channel's faces end in Ga and In. The insulator has just enough extra anions to take the electrons of the faces' cut bonds. The channel is an unstrained, ordered cell of eight atoms, and not a random alloy. The insulator was melted and quenched between the faces by the learned potential PET-MAD, with every mass set to 25 u, under restraints that keep the channel whole, its back bonds free of anions, the anions apart and the film unpolarised. Then r²SCAN relaxed it for up to about eight steps at one k-point, with the channel's inner planes held, and lined up the two sides by the potentials at their atoms. The insulator's edges are medians over 6 cells of the glass alone, which PET-MAD quenched and r²SCAN relaxed. They are from PBE0 with 1/ε∞ of exact exchange, in one snapshot of PET-MAD's zero-point and 300 K vibrations. The channel's edges are HSE06's at r²SCAN's lattice, with the valence edge raised as spin–orbit coupling raises r²SCAN's. The code is our DFT code, but for the channel's lattice and spin–orbit shift and the glass's ε∞, which are VASP's. The optical permittivity is from r²SCAN in VASP.", "check_against_measurements": {"summary": "This method failed its check, against internal photoemission from one group on 12 channels and photoemission from seven groups on silicon. Between channels, a change in the insulator's conduction edge over the channel's valence edge was 0.68 eV off (root mean square), where 0.5 was allowed and predicting no change gives 0.70. A change of insulator was 0.69 eV off for electrons, against 0.64, and 0.87 for holes, against 0.92. Without silica, both were about twice as far off as predicting no change. Against internal photoemission, the conduction edges of insulators other than silica lay 0.5 eV too low on silicon, on average, and 0.5 eV too high on germanium. Barriers for holes were 0.7 eV too high on average, and Al₂O₃'s and HfO₂'s on silicon 0.9 to 2.3 eV too high. Nine of the alloy channels weren't compared, SiGe among them. The channel's gap, which the barrier for electrons subtracts, is unchecked, as are the density, the permittivity and the bonds.", "properties": {}}, "caveats": ["The potential feels no long-range field, and it sets where the ions near the interface end up, and so the interface's dipole. Melting eight pairs again in r²SCAN moved their mean barriers by up to 0.7 eV, and the standard errors leave that out.", "A stack has a gap if r²SCAN gives it over 0.3 eV at its one k-point. The others are averaged in, and the mean is unsound if they are the majority.", "By our own rule, a cell is partly crystallised if its cations' strongest Bragg peak is over half a perfect crystal's. Glassy ones have 0.15 to 0.4 of it, and some lie between.", "The hybrid's gaps of these glasses can miss those of real films by about 2 eV either way. Silica's is 9.9 eV against a measured 8.9 (Afanas'ev and Stesmans, 2000)."], "percent_of_stacks_with_a_gap": 100.0, "channel_gap_ev": 0.52, "values": {"electron_barrier_ev": 1.882, "hole_barrier_ev": 3.63, "insulator_gap_ev": 6.032, "density_g_cm3": 3.774, "optical_permittivity": 2.767}, "standard_errors_of_sampling": {"electron_barrier_ev": 0.173, "hole_barrier_ev": 0.159, "insulator_gap_ev": 0.14, "density_g_cm3": 0.034, "optical_permittivity": 0.028}, "standard_deviation_between_stacks_ev": 0.46, "with_the_glass_edges_from": {"r2scan": {"electron_barrier_ev": 0.911, "hole_barrier_ev": 1.849}, "hse06": {"electron_barrier_ev": 1.264, "hole_barrier_ev": 2.677}, "dielectric_dependent_pbe0_at_rest": {"electron_barrier_ev": 2.011, "hole_barrier_ev": 3.789}}, "partly_crystallised_but_counted_with_the_rest": {"stacks": "0 of 10", "cells_of_the_glass": "0 of 6"}, "definitions": "The barrier for holes is the channel's valence edge less the insulator's, and that for electrons is the insulator's conduction edge less the channel's. By our own rule, the glass's valence edge passes over one filled level for every 20 anions, which in oxides usually puts it 0.2 to 0.7 eV under the highest, and with nitrogen can put it further. Its conduction edge passes over up to as many empty levels that are spread over fewer than ten atoms.", "run_times": ["r²SCAN and HSE06 on the channel's crystal in our DFT code (8 atoms): 279 s on 16 vCPUs (AMD EPYC).", "melt, quench and vibrations of the glass with PET-MAD, 6 runs (122 atoms): 1,129 to 1,487 s each on 4 vCPUs (Intel Xeon).", "r²SCAN relaxation of the glass in our DFT code, 6 runs (122 atoms): 143 to 1,063 s each on 16 vCPUs (AMD EPYC, Intel Xeon).", "levels of the glass in our DFT code, once with HSE06 and twice with dielectric-dependent PBE0, 6 runs (122 atoms): 358 to 1,308 s each on 16 vCPUs (AMD EPYC, Intel Xeon).", "melt and quench of the insulator on the channel with PET-MAD, 10 runs (267 atoms): 806 to 2,492 s each on 16 vCPUs (AMD EPYC, Intel Xeon).", "r²SCAN relaxation of the stack in our DFT code, 10 runs (267 atoms): 362 to 891 s each on 16 vCPUs (AMD EPYC, Intel Xeon)."]}